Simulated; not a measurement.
{"formula": "Bi3TaO7", "space_group": "P-1", "property": "point defect", "of": {"defect": "Cl on O's site", "site": ["O", "2i", 0.4743, 0.3807, 0.689]}, "method": {"name": "r²SCAN supercell at one k-point, searched from several starting structures in PBEsol, corrected for its size, and set against HSE06's band edges", "program": "VASP 6.6.1, with our DFT code for the band edges and the permittivity, and pydefect 0.10.1 for the correction"}, "notes": ["Cl₂ and O₂ are taken as no richer than at 1000 K and 1 bar, and all else is at 0 K.", "Only the nearest neighbours are listed, so longer bonds may be left out. In such a compound of Bi and Ta, HSE06's gap may be too wide as well as too narrow, and the levels' depths err with it. The edges' error also passes into the formation energies of charged states, and of those with a shallow or localised carrier.", "The remaining notes are on the crystal's structure and ground state.", "With spin–orbit coupling a gap in r²SCAN is usually too narrow, so it needn't be nearer the real one than the gap without."], "caution": "Some of these results are doubtful; see the notes after them.", "structure": {"cell": {"a": 6.668, "b": 6.979, "c": 7.626, "alpha": 73.2, "beta": 88.99, "gamma": 75.71}, "sites": [["Bi", "2i", 0.2596, 0.4903, 0.3798], ["Bi", "2i", 0.267, 0.5361, 0.8718], ["Bi", "2i", 0.4866, 0.0135, 0.7562], ["Ta", "1a", 0, 0, 0], ["Ta", "1b", 0, 0, 0.5], ["O", "2i", 0.0894, 0.9333, 0.7672], ["O", "2i", 0.1055, 0.6987, 0.1249], ["O", "2i", 0.1008, 0.6979, 0.5294], ["O", "2i", 0.2748, 0.0418, 0.4347], ["O", "2i", 0.2743, 0.0522, 0.0319], ["O", "2i", 0.4734, 0.3346, 0.1298], ["O", "2i", 0.4743, 0.3807, 0.689]], "relaxed_in": "r²SCAN", "starting_structure": "a guess, made by putting other elements into another crystal's structure, and relaxing or resizing it with learned potentials"}, "values": {"host_band_gap_eV": 3.73, "stable_charges": [1], "further_charges_may_be_stable": true, "transition_levels": [], "formation_energy_with_fermi_level_at_valence_band_top_eV": {"+1": 0.16}, "formation_energy_with_fermi_level_in_mid_gap_eV": 2.03, "growth_for_these_energies": {"favours_the_defect": "most", "chemical_potentials_from_elements_at_0_K_eV": {"Cl": -2.39, "O": -2.16}, "in_equilibrium_with": ["elemental Bi", "solid Bi₄Ta₂O₁₁ from the Materials Project", "solid Bi₄TaO₈Cl from the Materials Project"]}}, "ground_state": {"method": "r²SCAN", "program": "our DFT code", "energy_above_hull_meV_per_atom": 0, "magnetic_order": "none"}, "notes_on_the_results": {"notes": ["Charges from +1 to −1 were calculated, in a supercell of 66 atoms whose images lie 10.0 Å apart. There, at one mean-value k-point, away from Γ, VASP relaxed 13 defect structures with PBEsol, and then, with r²SCAN, the best at each charge that the defect held. A relaxation stops, often at its first step in the second functional, once it is predicted to gain under 4 meV more in the first or 8 meV in the second, and that gain is counted. One that runs out of steps may have up to 50 meV left. The size correction (after Kumagai and Oba) uses a static permittivity of 40 to 120 by axis. Of three sites it is on the one that is lowest at a charge of +1, by 0.07 and 1.00 eV in PBEsol. Its other charges were started only there, and on another site its levels may differ. Of the seven sites that O has, only three were calculated.", "Aligned by the mean electrostatic potential, HSE06's valence-band top lies 0.49 eV below r²SCAN's, and its conduction-band bottom 0.25 eV above r²SCAN's, whose gap is 2.98 eV with the supercell's settings. These values leave out spin–orbit coupling, which narrows the ground state's gap by 0.37 eV. Unless it is said below, a deep level stays put while those edges move, so its depth changes by that edge's shift.", "At a charge of +1, it has 4 Bi at 2.66 to 2.80 Å and 5 O at 2.97 to 3.14 Å, where O had 4 Bi at 2.17 to 2.59 Å and 5 O at 2.82 to 3.22 Å. At a charge of −1, it has 4 Bi at 2.67 to 2.85 Å and 6 O at 2.75 to 3.23 Å, where O had 4 Bi at 2.17 to 2.59 Å and 5 O at 2.82 to 3.39 Å, and one Bi atom has moved 0.9 Å away from the defect's site.", "The following capture's numbers are only for information, and aren't settled, since the energy of one of its two charges isn't. At a charge of 0 the defect can capture a hole from the valence-band top, which frees 3.17 eV. The atoms then move, by 4.5 amu^½ Å in mass-weighted distance, and give 1.07 eV to phonons, so the emission peaks at 2.11 eV. Of that relaxation, 0.27 eV is the correction for the cell's size, mostly for the ions' polarisation beyond it. The motion and its forces are only those within the cell. By the forces that set off that motion, the phonons' mean energy is 41 meV, and so the Huang–Rhys factor is 26. That makes the band 0.49 eV wide at half its height in the cold, and 0.61 eV at 300 K. The two states' parabolas cross 1.0 eV up, which is the classical barrier to capture without light. Any error in HSE06's gap passes into these energies. This capture is at the level (+1/0), 3.17 eV above the valence-band top and 0.55 eV below the conduction-band bottom. That isn't among the levels above, since the state at a charge of 0 misses being stable by 0.09 eV where it comes nearest. In that state the electron traps itself. 54% of its orbital is on one Bi, with 9% on one O nearby. The Bi's 6 bonds to O, of 2.15 to 2.59 Å, change by between −0.04 and +0.36 Å.", "At a charge of −1, but for the move of the conduction-band bottom to HSE06's, electrons are bound hardly more deeply than in the perfect crystal, if at all, and may lie on the host. So that charge isn't counted. Whether a charge more negative than +1 is stable isn't known, since that turns on an energy that this method can't give.", "These numbers aren't settled, and are only for information. With the Fermi level at the valence-band top, the formation energy came out at 3.34 eV at a charge of 0 and 6.33 eV at −1. Counted from the valence-band top, the runs put the level (+1/−1) at 3.08 eV.", "The remaining notes are on the crystal's structure and ground state.", "Learned potentials relaxed some other structures of this formula and put them higher, and DFT didn't calculate them, so one may still be lower.", "Without spin–orbit coupling, a wide gap in r²SCAN of an oxide of Bi is typically within about 10% of the measured edge of absorption."], "on_the_method": {"known_error": "Twenty donors' levels were 0.15 eV from measured ones on average, but the seven deeper than 0.1 eV were 0.4 off and the worst 1.4; formation energies were 0.5 eV off for Schottky and Frenkel pairs, nearly all in halides, and a like calculation of neutral oxygen vacancies was 0.8 eV off."}}, "run_times": {"this_property": ["Our DFT code, r²SCAN single point (22 atoms, 36 k-points): 19 s on 4 vCPUs (AMD EPYC).", "Our DFT code, HSE06 single point with band energies (22 atoms, 18 k-points, bands at 5 k-points): 1.8 min on 16 vCPUs (AMD EPYC).", "Our DFT code, r²SCAN single point with band energies (22 atoms, 75 k-points, bands at 4 k-points): 15 s on 16 vCPUs (Intel Xeon).", "Our DFT code, r²SCAN DFPT Γ-point phonons, permittivity and Born charges with their ground state (22 atoms, 36 k-points, further k-points of its own for the field's response): 92 s on 16 vCPUs (AMD EPYC).", "Our DFT code, r²SCAN DFPT Γ-point phonons with their ground state (22 atoms, 120 k-points): 3.4 min on 16 vCPUs (AMD EPYC).", "pydefect, finite-size charge corrections, 20 runs: 2 to 3 s each on 4 vCPUs (Intel Xeon), summing to 49 s.", "Its runs, timed or not, include those on the perfect crystal, and any on an element, but not those behind its hull of competing phases."]}}